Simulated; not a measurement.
{"formula": "Ag2ZnSnTe3S", "space_group": "Cm", "property": "surface energy and work function", "of": {"face": "(0 1 0)", "terminations": ["half a plane of Ag, with Te at 0.14 Å beneath it as cut", "half a plane of Ag, with ZnSnTeS at 1.92 Å beneath it as cut"]}, "method": {"name": "r²SCAN+rVV10 on a slab", "program": "dft", "known_error": "In our r²SCAN tests, work functions were 0.2 eV too low on average and up to 0.7 (37 faces of 16 crystals), and five elements' mean surface energies within 21% of measurement; compounds' are untested."}, "notes": ["The surface stress is rough: in our test on one face of a metal, it went from 0.8 to 1.9 N/m with the mesh and the thickness.", "The cut leaves half of one plane on each side, and a face that ends in a whole plane can have very different values.", "The cut breaks 4.7 Ag–Te (2.77 Å), 1.9 Sn–Te (2.77 Å), 1.9 Zn–Te (2.65 Å) and 0.9 Ag–S (2.50 Å) bonds per nm², for the two new faces together.", "The slab's two sides differ, so its energy and stress are their means, and any pair of numbers is in the order of the terminations.", "The slab is bare and stoichiometric. A learned potential (PET-OMat) chose its cut and starting positions, from which r²SCAN+rVV10 relaxed it, with its middle held. A reconstruction may have been missed, and no other thickness was tried.", "The values leave out spin–orbit coupling.", "The remaining notes are on the crystal's structure and ground state.", "r²SCAN+rVV10 puts Cu's and Ag's filled d levels too high, so such a compound's gap is typically 0.6 to 1.1 eV too narrow, and can close."], "caution": "Some of these results are doubtful; see the notes after them.", "values": {"mean_surface_energy_J_per_m2": 0.48, "work_function_eV": [5.49, 5.12], "mean_tensile_surface_stress_averaged_over_directions_N_per_m": 0.9, "outer_atoms_move_out_from_slab_middle_A": [{"Ag": -0.74}, {"Ag": -1.34}]}, "structure": {"cell": {"a": 8.418, "b": 8.656, "c": 7.628, "beta": 123.26}, "sites": [["Ag", "4b", 0, 0.2216, 0], ["Zn", "2a", 0.4659, 0, 0.4602], ["Sn", "2a", 0.9992, 0, 0.4731], ["Te", "2a", 0.6027, 0, 0.2151], ["Te", "4b", 0.1098, 0.262, 0.721], ["S", "2a", 0.1317, 0, 0.2521]], "relaxed_in": "r²SCAN+rVV10", "starting_structure": "a calculated one from the Open Quantum Materials Database", "slab": {"atoms": 48, "thickness_A": 13.0, "surface_cell": {"a": 7.66, "b": 14.12, "gamma": 96.7}}}, "ground_state": {"method": "r²SCAN+rVV10", "program": "dft", "energy_above_hull_meV_per_atom": 100, "magnetic_order": "none"}, "notes_on_the_results": {"notes": ["Relaxing forms new Te–Te bonds of 2.81 Å.", "It moves Ag atoms by up to 2.3 Å, so the values are of a face that has rearranged, and may no longer end as it was cut.", "Another cut of this face gives 0.45 J/m², as the mean of its two sides."]}, "run_times": {"this_property": ["The learned potential PET-OMat, first guess at the structure, which DFT may not use (8 atoms): 12 s on 4 vCPUs (Intel Xeon).", "The learned potential PET-OMat, screening and relaxations of candidate slabs, 3 runs (at most 112 atoms): from 49 s (1 face) to 5.3 min (13 faces) on 16 vCPUs (AMD EPYC), summing to 7.3 min.", "r²SCAN+rVV10 relaxation in a fixed cell, 3 runs (cell with vacuum): from 5 s (16 atoms, 36 k-points, 5 steps) to 14 s (48 atoms, 20 k-points, 11 steps) on one H100 GPU, summing to 26 s.", "r²SCAN+rVV10 relaxation in a fixed cell, 2 runs (48 atoms, cell with vacuum): 6.6 min (15 k-points, 9 steps) and 8.6 min (20 k-points, 14 steps) on 16 vCPUs (Intel Xeon).", "r²SCAN+rVV10 single point, 2 runs: 73 s (8 atoms, 891 k-points) and 2.1 min (16 atoms, 81 k-points, cell with vacuum) on 4 vCPUs.", "r²SCAN+rVV10 single point, 5 runs: from 93 s (16 atoms, 480 k-points) to 3.5 min (48 atoms, 32 k-points, cell with vacuum) on 16 vCPUs, summing to 12 min.", "r²SCAN+rVV10 single point, 2 runs: 5 s (8 atoms, 960 k-points) and 8 s (16 atoms, 480 k-points) on one H100 GPU.", "r²SCAN+rVV10 single point with band energies (16 atoms, 81 k-points, bands at 20 k-points, cell with vacuum): 1.9 min on 4 vCPUs (AMD EPYC 9R45).", "r²SCAN+rVV10 single point with band energies (48 atoms, 40 k-points, bands at 17 k-points, cell with vacuum): 5.9 min on 16 vCPUs (Intel Xeon).", "Together these used 11 vCPU-hours and 39 s of an H100.", "These runs were for 5 cuts of its faces together."]}}